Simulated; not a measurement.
{"formula": "Ga2GeO5", "space_group": "Pnnm", "property": "electronic permittivity and Born charges", "method": {"name": "HSE06 perturbation theory, with the ions held, on the structure from r²SCAN", "program": "dft", "known_error": "In our tests of HSE06 on 19 crystals without moments, the electronic permittivity was typically 2% from the measured one, and at worst 35% too low."}, "notes": ["The indices and the reflectance, at normal incidence, hold well below the gap and above the vibrations, and the polarisability is by Clausius and Mossotti's relation. A single permittivity is a mean over directions, and the single index and the reflectance follow from the mean electronic permittivity. The principal indices are listed lowest first, and the birefringence is their spread.", "Tensors have x along a and y in the plane of a and b, and a Born tensor is that of the atom at its site's listed position, with a row for each direction of the field. An element's sites are numbered in the structure's order.", "The structure's stability wasn't tested in HSE06.", "The remaining notes are on the crystal's structure and ground state.", "The gap in r²SCAN is typically 20 to 30% too narrow, by our tests."], "values": {"electronic_permittivity": 3.14, "refractive_index": 1.77, "principal_refractive_indices": [1.765, 1.767, 1.781], "birefringence": 0.016, "reflectance_below_the_gap": 0.077, "electronic_polarisability_Å3_per_formula_unit": 9.76, "electronic_permittivity_tensor": [[3.11, 0, 0], [0, 3.17, 0], [0, 0, 3.12]], "born_charges_e": [{"site": "Ga1", "mean": 3.27, "tensor": [[3.19, -0.03, 0], [-0.48, 3.17, 0], [0, 0, 3.45]]}, {"site": "Ga2", "mean": 3.17, "tensor": [[3.19, 0.21, 0], [-0.07, 3.47, 0], [0, 0, 2.84]]}, {"site": "Ge", "mean": 3.35, "tensor": [[3.31, -0.21, 0], [-0.49, 3.43, 0], [0, 0, 3.32]]}, {"site": "O1", "mean": -2.0, "tensor": [[-1.59, -0.29, 0], [-0.23, -2.44, 0], [0, 0, -1.99]]}, {"site": "O2", "mean": -1.93, "tensor": [[-2.29, -0.22, 0], [-0.07, -2.46, 0], [0, 0, -1.04]]}, {"site": "O3", "mean": -1.97, "tensor": [[-2.02, 0.88, 0], [0.54, -1.85, 0], [0, 0, -2.05]]}, {"site": "O4", "mean": -1.94, "tensor": [[-1.9, 0.36, -0.42], [0.46, -1.66, -0.47], [-0.39, -0.41, -2.27]]}]}, "structure": {"cell": {"a": 8.12, "b": 8.286, "c": 5.842}, "sites": [["Ga", "4e", 0, 0, 0.2437], ["Ga", "4g", 0.1304, 0.3601, 0], ["Ge", "4g", 0.2464, 0.7511, 0], ["O", "4g", 0.0741, 0.1367, 0], ["O", "4g", 0.1003, 0.5983, 0], ["O", "4g", 0.4309, 0.638, 0], ["O", "8h", 0.2289, 0.8732, 0.2439]], "relaxed_in": "r²SCAN", "starting_structure": "a calculated one from the Materials Cloud three-dimensional crystals database, as copied in the data set Massive Atomic Diversity"}, "ground_state": {"method": "r²SCAN", "program": "dft", "energy_above_hull_meV_per_atom": 14, "magnetic_order": "none"}, "notes_on_the_results": {"notes": ["The field's k-mesh was a little too coarse. So the response is corrected by two thirds of the change that r²SCAN shows from that mesh to a converged one, since HSE06's electronic permittivity changed by about that share in our tests. Uncorrected, its mean is 3.11."]}, "run_times": {"this_property": ["HSE06 single point (32 atoms, 8 k-points): 82 s on 16 vCPUs (Intel Xeon).", "HSE06 DFPT permittivity and Born charges with their ground state (32 atoms, 8 k-points): 25 min on 16 vCPUs (Intel Xeon).", "r²SCAN DFPT permittivity and Born charges with their ground state, 2 runs (32 atoms): 2.4 min (8 k-points) and 7.3 min (24 k-points, 96-point k-mesh for the field's response in a reduced basis) on 16 vCPUs.", "Together these used 9.7 vCPU-hours."]}}